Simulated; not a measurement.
{"material": "amorphous Si₀.₇Al₀.₃O₀.₇₄N₀.₇₄ on monolayer MoS₂", "family": "amorphous insulators on monolayer channels", "design": {"channel": "MoS2", "host": "Si", "guest": "Al", "share": 0.3, "nitrogen": 0.5}, "what": "one periodic stack of amorphous Si₀.₇Al₀.₃O₀.₇₄N₀.₇₄ and monolayer MoS₂, with two interfaces", "formula": "Al17Mo12H8N43O43S24Si39", "method": "A stack is periodic, with one perfect trigonal prismatic sheet of 12 formula units between the two faces of a film of the insulator. The film was melted and quenched alone by the learned potential PET-MAD, with every mass set to 25 u, and four hydrogens on each face, which extra anions balance (two H₂O in an oxide). Restraints kept it within 21 Å, the anions apart, and each hydrogen on an anion near its face. That potential, with D3's dispersion, laid the sheet on the film and set the stack's height. Then r²SCAN+rVV10 relaxed its atoms for up to about eight steps at Γ, and r²SCAN at one other k-point lined up the sheet and the film's middle by the potentials at their atoms. The insulator's edges are medians over 6 cells of the glass alone, which PET-MAD quenched and r²SCAN relaxed. They are from PBE0 with 1/ε∞ of exact exchange, in one snapshot of PET-MAD's zero-point and 300 K vibrations. The sheet is cut from the 2H crystal, as r²SCAN+rVV10 relaxes that. Its edges are the free sheet's in HSE06, each moved as spin–orbit coupling moves r²SCAN's. The code is our DFT code, but for the crystal, the spin–orbit shifts and the glass's ε∞, which are VASP's.", "check_against_measurements": {"summary": "This method failed its check, against 20 barriers for holes by photoemission on MoS₂ and WS₂ of one or more layers. A change of insulator was 1.31 eV off (root mean square), where 0.5 was allowed and predicting no change gives 1.28. The values were 1.0 eV off, and the worst, one each of TiO₂ and ZnO, 2.5 eV. Three changes of channel on silica were 0.95 eV off, against 0.57. Six conduction edges by internal photoemission were from 0.4 eV too low to 1.4 eV too high. These figures are from before hydrogen was tethered to the anions in the melt. The channel's gap, which the barrier for electrons subtracts, is unchecked, as are the density, the permittivity and the bonds.", "properties": {}}, "caveats": ["The barriers rest on the dipoles of the film's faces, which the potential and the assumed amount of hydrogen set, and the standard errors leave that out. The potential feels no long-range field, and nothing keeps a film unpolarised. So a stack's barriers are for the film's middle, between faces whose own can differ by 2 eV. An insulator that is grown on a sheet may meet it quite differently, and its screening of the sheet's gap isn't included.", "A stack has a gap if r²SCAN gives it over 0.3 eV at its one k-point. The others are averaged in, and the mean is unsound if they are the majority.", "By our own rule, a cell is partly crystallised if its cations' strongest Bragg peak is over half a perfect crystal's. Glassy ones have 0.15 to 0.4 of it, and some lie between.", "The hybrid's gaps of these glasses can miss those of real films by about 2 eV either way. Silica's is 9.9 eV against a measured 8.9 (Afanas'ev and Stesmans, 2000).", "The quick quench leaves defects in some films, such as molecules of water, or silicon with under four anions."], "against_photoemission": "This very pair wasn't compared. In the check's SiO₂ on monolayer MoS₂, the insulator's conduction edge over the channel's valence edge is 1.41 eV above one group's measured value. In the check's SiO₂ on multilayer MoS₂, the insulator's conduction edge over the channel's valence edge is 0.97 eV above one group's measured value. Nitrogen moves the valence edge, and this design may miss by another amount.", "this_stack": {"electron_barrier_ev": 1.522, "hole_barrier_ev": 2.357, "r2scan_gap_at_one_k_point_ev": 1.049}, "mean_of_all_stacks": {"electron_barrier_ev": 2.565, "hole_barrier_ev": 1.308, "percent_with_a_gap": 75.0}, "partly_crystallised": false, "strongest_bragg_peak_of_the_cations": 0.236, "closest_pair_across_without_hydrogen": {"atoms": "S–O", "angstrom": 2.78}, "hydrogens_on_no_anion": 0, "oxygens_with_two_or_more_hydrogens": 0, "silicons_with_under_four_anions": 2, "quench_ps": 13.8, "structure_from_learned_potential": {"lattice_angstrom": [[11.0, 0.0, 0.0], [-5.5, 9.526, 0.0], [0.0, 0.0, 28.947]], "sites_fractional": [["Mo", 0.1624, 0.6571, 0.0504], ["S", 0.8294, 0.3243, 0.997], ["S", 0.8297, 0.3248, 0.1042], ["Mo", 0.3299, 0.9903, 0.0507], ["S", 0.9959, 0.6569, 0.9967], ["S", 0.996, 0.6574, 0.1041], ["Mo", 0.1627, 0.1583, 0.0505], ["S", 0.8293, 0.825, 0.9967], ["S", 0.8295, 0.8249, 0.1041], ["Mo", 0.3294, 0.4919, 0.0501], ["S", 0.9958, 0.1579, 0.9968], ["S", 0.9966, 0.1584, 0.1043], ["Mo", 0.4965, 0.8244, 0.0506], ["S", 0.1623, 0.4908, 0.9966], ["S", 0.1631, 0.4914, 0.1041], ["Mo", 0.4962, 0.3252, 0.0504], ["S", 0.1628, 0.9895, 0.9977], ["S", 0.1614, 0.9894, 0.1034], ["Mo", 0.6631, 0.6585, 0.0504], ["S", 0.3296, 0.3251, 0.9965], ["S", 0.3299, 0.3269, 0.1037], ["Mo", 0.8295, 0.9913, 0.0506], ["S", 0.4967, 0.6587, 0.9967], ["S", 0.4958, 0.6576, 0.1041], ["Mo", 0.6631, 0.1579, 0.0507], ["S", 0.3298, 0.824, 0.9969], ["S", 0.3292, 0.8236, 0.1042], ["Mo", 0.8297, 0.4911, 0.0505], ["S", 0.4964, 0.1578, 0.997], ["S", 0.4959, 0.1586, 0.1042], ["Mo", 0.9944, 0.8224, 0.0503], ["S", 0.6634, 0.492, 0.9968], ["S", 0.663, 0.492, 0.1041], ["Mo", 0.9962, 0.3246, 0.0505], ["S", 0.663, 0.9915, 0.997], ["S", 0.663, 0.9915, 0.1043], ["N", 0.323, 0.347, 0.4195], ["O", 0.6284, 0.1767, 0.5277], ["O", 0.4458, 0.9402, 0.4883], ["Al", 0.3293, 0.4832, 0.2705], ["Si", 0.4096, 0.7559, 0.3256], ["O", 0.7018, 0.4122, 0.5724], ["O", 0.432, 0.2151, 0.5653], ["N", 0.9924, 0.4527, 0.4921], ["Si", 0.6984, 0.5021, 0.4349], ["Si", 0.0256, 0.3878, 0.5394], ["Al", 0.4214, 0.4073, 0.7906], ["N", 0.1945, 0.9234, 0.5479], ["O", 0.1607, 0.1628, 0.3628], ["O", 0.4308, 0.41, 0.5062], ["Al", 0.5136, 0.7335, 0.7952], ["Si", 0.4067, 0.3107, 0.4614], ["Si", 0.8656, 0.5036, 0.5881], ["O", 0.7312, 0.0644, 0.4721], ["Si", 0.9811, 0.3529, 0.6399], ["O", 0.7213, 0.131, 0.2845], ["N", 0.1898, 0.1788, 0.563], ["Si", 0.7608, 0.6896, 0.7918], ["N", 0.5665, 0.7637, 0.7286], ["N", 0.4315, 0.6779, 0.2779], ["Si", 0.5679, 0.0963, 0.3085], ["N", 0.5188, 0.5164, 0.6795], ["N", 0.902, 0.6854, 0.8093], ["Al", 0.1545, 0.1861, 0.4289], ["O", 0.8326, 0.1093, 0.3636], ["Al", 0.7564, 0.8976, 0.7494], ["N", 0.1647, 0.6541, 0.7954], ["O", 0.6044, 0.1735, 0.6189], ["O", 0.7835, 0.7378, 0.7301], ["O", 0.5779, 0.0348, 0.6978], ["Al", 0.0574, 0.1855, 0.7748], ["Si", 0.9806, 0.61, 0.4938], ["N", 0.3677, 0.5445, 0.8021], ["O", 0.2365, 0.6672, 0.3351], ["Si", 0.0772, 0.7978, 0.585], ["N", 0.4561, 0.87, 0.7886], ["Si", 0.8898, 0.1295, 0.7017], ["Si", 0.5014, 0.5943, 0.6289], ["O", 0.1637, 0.1199, 0.2717], ["Al", 0.474, 0.8664, 0.7212], ["Si", 0.1673, 0.2419, 0.6643], ["Al", 0.8397, 0.8645, 0.6343], ["N", 0.6186, 0.6132, 0.4377], ["N", 0.8492, 0.1045, 0.7606], ["O", 0.4518, 0.4622, 0.5914], ["Al", 0.8262, 0.7758, 0.4671], ["Si", 0.6521, 0.5038, 0.3382], ["O", 0.7096, 0.7314, 0.5175], ["N", 0.9414, 0.3979, 0.5879], ["N", 0.1659, 0.1123, 0.8948], ["O", 0.0114, 0.6844, 0.7176], ["N", 0.8373, 0.237, 0.6738], ["O", 0.6321, 0.9479, 0.5511], ["Si", 0.0046, 0.377, 0.4396], ["N", 0.7425, 0.4713, 0.3804], ["Si", 0.2476, 0.5488, 0.3669], ["N", 0.9312, 0.9321, 0.322], ["Si", 0.3172, 0.6121, 0.5615], ["O", 0.1029, 0.4913, 0.6679], ["Al", 0.6566, 0.0021, 0.3748], ["O", 0.9594, 0.2046, 0.5354], ["O", 0.2401, 0.1529, 0.187], ["N", 0.7039, 0.7986, 0.8085], ["Al", 0.8931, 0.2906, 0.7784], ["N", 0.5107, 0.9316, 0.3331], ["N", 0.8372, 0.6027, 0.4698], ["O", 0.8708, 0.5435, 0.643], ["N", 0.5947, 0.3001, 0.6964], ["O", 0.2683, 0.7213, 0.5502], ["Si", 0.2473, 0.2482, 0.2316], ["N", 0.6554, 0.7398, 0.6169], ["Si", 0.0624, 0.1047, 0.3135], ["N", 0.4809, 0.1586, 0.2826], ["O", 0.9042, 0.9913, 0.5894], ["Si", 0.8252, 0.8336, 0.3655], ["Si", 0.3224, 0.3407, 0.3612], ["Si", 0.0254, 0.1458, 0.5776], ["N", 0.2676, 0.1387, 0.4734], ["Si", 0.9956, 0.6947, 0.6642], ["N", 0.3197, 0.2556, 0.6476], ["Si", 0.601, 0.0244, 0.5097], ["Al", 0.6429, 0.7999, 0.559], ["Si", 0.3513, 0.2945, 0.5881], ["N", 0.8396, 0.4149, 0.7692], ["N", 0.0167, 0.2267, 0.4477], ["O", 0.8504, 0.3326, 0.4204], ["O", 0.3775, 0.227, 0.82], ["Al", 0.6865, 0.4053, 0.7472], ["O", 0.4646, 0.6622, 0.5337], ["Si", 0.4564, 0.3356, 0.6892], ["O", 0.3147, 0.7489, 0.6964], ["O", 0.2447, 0.9466, 0.8449], ["Si", 0.5771, 0.6812, 0.3901], ["O", 0.913, 0.9673, 0.4876], ["O", 0.6738, 0.4547, 0.2875], ["Si", 0.6082, 0.635, 0.7213], ["O", 0.6907, 0.861, 0.3917], ["O", 0.1429, 0.7216, 0.6309], ["Si", 0.5963, 0.244, 0.5711], ["N", 0.4241, 0.6716, 0.3797], ["N", 0.0738, 0.3531, 0.7959], ["O", 0.1264, 0.7355, 0.4737], ["Al", 0.9846, 0.6056, 0.7738], ["N", 0.3529, 0.6202, 0.6205], ["Si", 0.2931, 0.1339, 0.7672], ["O", 0.9943, 0.1983, 0.2955], ["N", 0.6145, 0.5228, 0.7699], ["N", 0.1956, 0.3694, 0.2262], ["Si", 0.2027, 0.523, 0.7988], ["Si", 0.7769, 0.3379, 0.3728], ["Si", 0.6497, 0.1859, 0.6731], ["N", 0.0711, 0.2008, 0.7103], ["O", 0.134, 0.4896, 0.4089], ["Si", 0.503, 0.3188, 0.2846], ["N", 0.4779, 0.371, 0.3415], ["Si", 0.8933, 0.0997, 0.481], ["Al", 0.2815, 0.8599, 0.7987], ["N", 0.9684, 0.6466, 0.5542], ["N", 0.6863, 0.6726, 0.3476], ["O", 0.9073, 0.8406, 0.4117], ["N", 0.4077, 0.3669, 0.2523], ["O", 0.8853, 0.3559, 0.3313], ["Si", 0.2387, 0.6474, 0.6543], ["O", 0.3114, 0.001, 0.7561], ["Si", 0.8612, 0.2008, 0.3165], ["N", 0.2552, 0.4273, 0.3328], ["Al", 0.5448, 0.5875, 0.4979], ["N", 0.1334, 0.0831, 0.7949], ["N", 0.0675, 0.2603, 0.6232], ["N", 0.9883, 0.8222, 0.6318], ["N", 0.3583, 0.2884, 0.7382], ["O", 0.8307, 0.9657, 0.6852], ["Si", 0.2191, 0.0793, 0.8451], ["O", 0.5684, 0.3451, 0.4512], ["Si", 0.2337, 0.0812, 0.5279], ["Al", 0.2724, 0.8355, 0.5079], ["O", 0.6379, 0.1757, 0.3652], ["O", 0.1938, 0.453, 0.5474], ["H", 0.5131, 0.7379, 0.2569], ["H", 0.2541, 0.0763, 0.1957], ["H", 0.8953, 0.884, 0.291], ["H", 0.0968, 0.3502, 0.2217], ["H", 0.1766, 0.0735, 0.9252], ["H", 0.9569, 0.7522, 0.8353], ["H", 0.5353, 0.9659, 0.7993], ["H", 0.1423, 0.1889, 0.8992]]}, "structure_after_r2scan": {"lattice_angstrom": [[11.0, 0.0, 0.0], [-5.5, 9.526, 0.0], [0.0, 0.0, 28.947]], "sites_fractional": [["Mo", 0.1733, 0.6261, 0.0488], ["S", 0.8403, 0.2929, 0.995], ["S", 0.8401, 0.2928, 0.103], ["Mo", 0.3408, 0.9594, 0.0489], ["S", 0.0064, 0.6258, 0.9949], ["S", 0.0066, 0.626, 0.1029], ["Mo", 0.174, 0.127, 0.0489], ["S", 0.84, 0.7932, 0.995], ["S", 0.8394, 0.7924, 0.1028], ["Mo", 0.3401, 0.4603, 0.0485], ["S", 0.0066, 0.1267, 0.9952], ["S", 0.0077, 0.1268, 0.1031], ["Mo", 0.5069, 0.793, 0.0489], ["S", 0.1727, 0.4595, 0.9948], ["S", 0.1739, 0.4598, 0.103], ["Mo", 0.5071, 0.2933, 0.0484], ["S", 0.1734, 0.9586, 0.9955], ["S", 0.1735, 0.9594, 0.1027], ["Mo", 0.6732, 0.6262, 0.0487], ["S", 0.3406, 0.2939, 0.9947], ["S", 0.3416, 0.2953, 0.1019], ["Mo", 0.8404, 0.9598, 0.049], ["S", 0.5071, 0.627, 0.9947], ["S", 0.5064, 0.6259, 0.1028], ["Mo", 0.6736, 0.1265, 0.0489], ["S", 0.3402, 0.7928, 0.9949], ["S", 0.3401, 0.7926, 0.1029], ["Mo", 0.8401, 0.4593, 0.0489], ["S", 0.507, 0.1261, 0.9948], ["S", 0.5071, 0.127, 0.1027], ["Mo", 0.0061, 0.7921, 0.0489], ["S", 0.674, 0.46, 0.9947], ["S", 0.673, 0.4595, 0.1027], ["Mo", 0.007, 0.2932, 0.0491], ["S", 0.6739, 0.9598, 0.995], ["S", 0.6734, 0.9597, 0.1029], ["N", 0.3214, 0.3614, 0.4183], ["O", 0.6398, 0.1869, 0.5288], ["O", 0.4505, 0.9509, 0.4906], ["Al", 0.3242, 0.4919, 0.2699], ["Si", 0.4028, 0.7633, 0.3252], ["O", 0.704, 0.4214, 0.5729], ["O", 0.4418, 0.2259, 0.5685], ["N", 0.988, 0.4587, 0.4928], ["Si", 0.6849, 0.4972, 0.4353], ["Si", 0.0277, 0.4043, 0.5412], ["Al", 0.4206, 0.412, 0.7898], ["N", 0.1705, 0.9314, 0.5432], ["O", 0.1574, 0.1746, 0.3614], ["O", 0.4211, 0.4157, 0.5064], ["Al", 0.5132, 0.7394, 0.7952], ["Si", 0.3932, 0.3141, 0.4615], ["Si", 0.8652, 0.5121, 0.5894], ["O", 0.7457, 0.0522, 0.483], ["Si", 0.9857, 0.3667, 0.6424], ["O", 0.7144, 0.1389, 0.2846], ["N", 0.1823, 0.1845, 0.5624], ["Si", 0.7611, 0.6963, 0.7913], ["N", 0.5652, 0.7686, 0.7287], ["N", 0.4258, 0.6862, 0.2777], ["Si", 0.5601, 0.1049, 0.3075], ["N", 0.5155, 0.5207, 0.6791], ["N", 0.9036, 0.6944, 0.8085], ["Al", 0.1523, 0.1984, 0.4248], ["O", 0.8252, 0.1135, 0.3633], ["Al", 0.7546, 0.9029, 0.7492], ["N", 0.1657, 0.6597, 0.7945], ["O", 0.6154, 0.1826, 0.619], ["O", 0.7825, 0.7437, 0.7302], ["O", 0.5836, 0.0436, 0.6985], ["Al", 0.0552, 0.1883, 0.7755], ["Si", 0.9777, 0.6158, 0.4938], ["N", 0.3674, 0.5496, 0.8013], ["O", 0.2302, 0.6757, 0.3358], ["Si", 0.0686, 0.8084, 0.5828], ["N", 0.4579, 0.8776, 0.7886], ["Si", 0.8906, 0.1351, 0.7022], ["Si", 0.4963, 0.5969, 0.6283], ["O", 0.1562, 0.1286, 0.2704], ["Al", 0.4768, 0.8755, 0.7212], ["Si", 0.1723, 0.2508, 0.666], ["Al", 0.8358, 0.8714, 0.6344], ["N", 0.6109, 0.6139, 0.438], ["N", 0.8488, 0.1096, 0.7611], ["O", 0.4407, 0.4639, 0.5915], ["Al", 0.8091, 0.758, 0.4656], ["Si", 0.6498, 0.5123, 0.3382], ["O", 0.7061, 0.7503, 0.515], ["N", 0.9454, 0.4111, 0.5904], ["N", 0.1799, 0.1183, 0.8965], ["O", 0.0109, 0.6957, 0.7175], ["N", 0.8421, 0.248, 0.676], ["O", 0.6171, 0.9516, 0.5593], ["Si", 0.9969, 0.3804, 0.44], ["N", 0.7351, 0.4742, 0.3811], ["Si", 0.2402, 0.5552, 0.3667], ["N", 0.9298, 0.9416, 0.3244], ["Si", 0.3168, 0.6309, 0.562], ["O", 0.1057, 0.5051, 0.6706], ["Al", 0.6475, 0.0084, 0.3725], ["O", 0.9635, 0.2223, 0.5393], ["O", 0.226, 0.1626, 0.1854], ["N", 0.7023, 0.8035, 0.8079], ["Al", 0.8934, 0.298, 0.777], ["N", 0.5009, 0.939, 0.332], ["N", 0.8293, 0.5999, 0.4694], ["O", 0.8704, 0.553, 0.6442], ["N", 0.5955, 0.3065, 0.6959], ["O", 0.2694, 0.7422, 0.5511], ["Si", 0.2404, 0.2586, 0.2308], ["N", 0.6535, 0.7414, 0.6165], ["Si", 0.0577, 0.1141, 0.3128], ["N", 0.4768, 0.1699, 0.2809], ["O", 0.9005, 0.0086, 0.5932], ["Si", 0.8177, 0.8479, 0.3675], ["Si", 0.3213, 0.3548, 0.3603], ["Si", 0.0278, 0.1612, 0.5819], ["N", 0.2446, 0.1447, 0.4697], ["Si", 0.9962, 0.7061, 0.664], ["N", 0.3188, 0.2565, 0.6467], ["Si", 0.604, 0.0292, 0.5144], ["Al", 0.6371, 0.8076, 0.5603], ["Si", 0.3484, 0.2927, 0.5855], ["N", 0.8411, 0.4237, 0.7689], ["N", 0.015, 0.2337, 0.4489], ["O", 0.8403, 0.3323, 0.422], ["O", 0.381, 0.2336, 0.8191], ["Al", 0.6871, 0.4125, 0.7465], ["O", 0.4626, 0.674, 0.5342], ["Si", 0.4552, 0.3385, 0.6877], ["O", 0.3159, 0.7616, 0.6971], ["O", 0.2499, 0.9539, 0.844], ["Si", 0.5694, 0.6857, 0.3903], ["O", 0.9762, 0.0115, 0.5023], ["O", 0.6713, 0.4645, 0.2872], ["Si", 0.6057, 0.6394, 0.7209], ["O", 0.6778, 0.8671, 0.3909], ["O", 0.143, 0.7329, 0.6317], ["Si", 0.6, 0.2526, 0.5718], ["N", 0.417, 0.6765, 0.3797], ["N", 0.0734, 0.3586, 0.795], ["O", 0.1236, 0.7424, 0.4739], ["Al", 0.9864, 0.614, 0.7731], ["N", 0.353, 0.6337, 0.6208], ["Si", 0.2933, 0.1399, 0.7668], ["O", 0.9868, 0.2056, 0.2952], ["N", 0.6138, 0.5288, 0.7692], ["N", 0.1888, 0.3799, 0.2259], ["Si", 0.2026, 0.5281, 0.7977], ["Si", 0.77, 0.3418, 0.3738], ["Si", 0.6542, 0.1944, 0.6732], ["N", 0.0704, 0.202, 0.7111], ["O", 0.1239, 0.4923, 0.4085], ["Si", 0.4995, 0.3302, 0.2833], ["N", 0.4754, 0.3822, 0.3405], ["Si", 0.9139, 0.1186, 0.4884], ["Al", 0.2822, 0.8663, 0.7977], ["N", 0.9644, 0.6521, 0.5543], ["N", 0.6867, 0.6822, 0.3498], ["O", 0.8936, 0.8654, 0.4174], ["N", 0.402, 0.376, 0.2511], ["O", 0.8797, 0.3621, 0.3326], ["Si", 0.2395, 0.6607, 0.655], ["O", 0.3109, 0.0069, 0.7552], ["Si", 0.8545, 0.2078, 0.3165], ["N", 0.2489, 0.4359, 0.3319], ["Al", 0.5341, 0.594, 0.4973], ["N", 0.1362, 0.091, 0.7959], ["N", 0.0744, 0.2777, 0.6261], ["N", 0.9836, 0.8297, 0.6311], ["N", 0.3585, 0.2933, 0.7372], ["O", 0.8264, 0.9702, 0.686], ["Si", 0.2248, 0.0868, 0.8453], ["O", 0.5547, 0.3426, 0.4523], ["Si", 0.1517, 0.0636, 0.5175], ["Al", 0.2698, 0.8548, 0.5079], ["O", 0.6308, 0.18, 0.3653], ["O", 0.1952, 0.4719, 0.5477], ["H", 0.5043, 0.7485, 0.2559], ["H", 0.2331, 0.082, 0.1943], ["H", 0.9015, 0.8841, 0.2949], ["H", 0.0886, 0.3587, 0.2238], ["H", 0.1859, 0.0677, 0.9249], ["H", 0.9431, 0.7374, 0.8398], ["H", 0.5347, 0.9724, 0.8007], ["H", 0.1606, 0.1959, 0.9047]]}, "definitions": "The barrier for holes is the channel's valence edge less the insulator's, and that for electrons is the insulator's conduction edge less the channel's. By our own rule, the glass's valence edge passes over one filled level for every 20 anions, which in oxides usually puts it 0.2 to 0.7 eV under the highest, and with nitrogen can put it further. Its conduction edge passes over up to as many empty levels that are spread over fewer than ten atoms.", "run_times": ["r²SCAN and HSE06 on the channel in our DFT code, 2 runs (3 to 12 atoms): 8 to 30 s each on 16 vCPUs (AMD EPYC, Intel Xeon).", "melt, quench and vibrations of the glass with PET-MAD, 6 runs (124 atoms): 2,562 to 3,800 s each on 4 vCPUs (AMD EPYC).", "r²SCAN relaxation of the glass in our DFT code, 6 runs (124 atoms): 82 to 322 s each on 16 vCPUs (AMD EPYC, Intel Xeon).", "levels of the glass in our DFT code, once with HSE06 and twice with dielectric-dependent PBE0, 6 runs (124 atoms): 240 to 288 s each on 16 vCPUs (AMD EPYC).", "melt and quench of the film with PET-MAD, 16 runs (150 atoms): 2,241 to 3,450 s each on 4 vCPUs (AMD EPYC).", "relaxation of the sheet on the film with PET-MAD and D3, 16 runs (186 atoms): 435 to 943 s each on 4 vCPUs (AMD EPYC).", "r²SCAN+rVV10 relaxation of the stack in our DFT code, 16 runs (186 atoms): 49 to 140 s each on 16 vCPUs (AMD EPYC, Intel Xeon)."]}